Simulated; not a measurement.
{"material": "amorphous As₄₅Ge₂₁Se₃₄", "family": "selector and phase-change alloys", "design": {"base": "As", "second": "Se", "second_percent": 34, "third": "Ge", "third_percent": 21, "fourth": null, "fourth_percent": 0}, "nominal_atomic_percent": {"As": 45.0, "Ge": 21.0, "Se": 34.0}, "method": "One cell of this glass, which learned potentials quenched from the melt and DFT then relaxed. One cell's values scatter about the glass's. The melts were cooled under a load, which was chosen to bring six trial glasses near their measured densities. So fast a quench leaves more disorder than a real glass has, and the composition may really crystallise or unmix. VASP then calculated the cells in r²SCAN+rVV10 at one k-point, without spin. A cell counts as relaxed if no force is over 0.15 eV/Å. A learned potential proposes how the ions follow a strain or a field, and directions in which it slides are pinned. That can leave one cell's modulus a fifth too high. The moduli are Voigt's averages, an upper bound. Neighbours are counted within 0.4 Å of the sum of their covalent radii but not across four-membered rings, and their means are over the atoms. The mean bond length averages each kind of bond's median. The formation energy is from the elements' crystals and molecules, whose runs had their own cutoff and k-meshes, with no correction. The electrons' responses are plain r²SCAN's. The spectrum is of independent electrons on a finer mesh, with the empty bands raised by HSE06's shift. Tauc's line is fitted where α is 100,000 to 400,000 per cm. The index is at 1550 nm, from that spectrum alone. The index leaves out the defects' absorption, below the Tauc gap or under 0.25 eV in r²SCAN. A nearly gapless cell's index can be a fifth from the others'.", "check_against_measurements": {"summary": "Against measurements on chalcogenide films and glasses, this method's mean error, and its root-mean-square error in a change, were: density 3% low and 4% (32 cases, and 1 with no value); Young's modulus 14% low and 20% (32 cases); index 7% high and 11% (18 cases); dielectric constant κ 4% high and 24% (8 cases, and 2 with no value); Tauc gap 22% low and 29% (27 cases). Over amorphous materials of all sorts, they were 1% high and 2% for 50 bond lengths, and 1% high and 13% for 53 coordination numbers. Between like materials the Tauc gap did no better than predicting no change. There were too few cases to judge dielectric constant κ. No formation energy or thermal conductivity was compared.", "properties": {"density": {"bar": "met", "least_change_taken_as_resolved": "10%"}, "Young's modulus": {"bar": "missed, with an error in a change of 20%, against a bar of 13% and 44% for predicting no change", "least_change_taken_as_resolved": "22%"}, "refractive index": {"bar": "missed, with an error in a change of 11%, against a bar of 3.5% and 22% for predicting no change", "least_change_taken_as_resolved": "13%"}, "mean bond length": {"bar": "missed, with an error in a change of 2.7% among films, against a bar of 2% and 22% for predicting no change", "least_change_taken_as_resolved": "4%"}, "mean coordination number": {"bar": "missed, with an error in a change of 13% (15% among films), against a bar of 10% and 69% for predicting no change", "least_change_taken_as_resolved": "17%"}}, "failed": {"Tauc gap, between like materials": "an error in a change of 29%, against a bar of 9% and 24% for predicting no change"}}, "atoms_in_the_cell": {"As": 44, "Ge": 21, "Se": 33}, "density_g_per_cm3": 4.468, "youngs_modulus_gpa": 22.015, "mean_coordination": 2.878, "mean_bond_length_angstrom": 2.444, "formation_energy_ev_per_atom": -0.034, "bulk_modulus_gpa": 15.643, "shear_modulus_gpa": 8.698, "failures": [], "structure_from_the_learned_potential": {"cubic_cell_side_angstrom": 13.847, "positions_angstrom": {"As": [[9.903, 8.17, 11.908], [3.714, 7.724, 1.099], [4.057, 8.098, 3.559], [12.842, 13.654, 6.489], [12.896, 5.027, 9.892], [13.242, 2.674, 9.154], [10.836, 0.097, 8.899], [9.038, 3.465, 6.041], [7.849, 8.922, 1.194], [12.63, 11.243, 6.881], [11.689, 7.423, 13.455], [9.477, 10.747, 0.902], [6.269, 10.517, 2.127], [1.43, 5.796, 9.538], [2.623, 0.336, 7.196], [7.946, 11.948, 3.856], [9.951, 4.371, 9.238], [10.988, 11.449, 8.739], [4.273, 5.803, 4.494], [1.887, 5.596, 5.027], [13.142, 0.893, 2.932], [1.724, 7.692, 6.285], [10.092, 11.685, 5.037], [6.026, 9.413, 4.309], [10.499, 8.429, 3.388], [10.966, 4.726, 6.978], [7.618, 5.442, 6.191], [10.326, 1.247, 12.567], [11.465, 9.346, 1.325], [2.994, 11.748, 7.165], [7.822, 3.676, 8.208], [13.028, 11.105, 2.849], [5.672, 6.715, 13.725], [9.021, 0.119, 7.256], [0.205, 13.021, 4.436], [4.495, 9.97, 0.514], [11.496, 13.015, 2.194], [5.858, 11.767, 5.338], [8.974, 11.46, 7.242], [4.914, 1.2, 7.798], [1.85, 9.058, 4.2], [6.386, 8.99, 13.014], [1.946, 5.73, 11.932], [10.659, 0.216, 5.363]], "Ge": [[7.931, 1.34, 13.104], [9.336, 6.708, 9.009], [2.234, 9.271, 11.02], [10.014, 6.153, 2.573], [11.76, 13.393, 13.589], [0.909, 0.092, 1.282], [9.959, 10.559, 12.372], [2.387, 3.178, 2.287], [4.3, 6.338, 11.682], [2.586, 0.117, 4.79], [0.962, 3.327, 12.79], [5.903, 5.712, 8.442], [2.483, 3.776, 6.557], [1.73, 3.427, 8.918], [0.773, 11.402, 8.254], [9.334, 13.772, 10.791], [12.543, 7.205, 4.119], [7.764, 0.294, 2.673], [7.673, 3.293, 2.187], [3.822, 2.362, 9.744], [2.714, 12.838, 10.618]], "Se": [[4.271, 11.718, 9.158], [11.747, 4.966, 3.744], [1.097, 11.533, 1.49], [0.017, 0.616, 13.01], [0.572, 13.274, 9.715], [12.119, 11.503, 12.156], [7.75, 5.525, 3.04], [3.084, 1.084, 1.361], [0.503, 4.096, 1.251], [1.193, 7.886, 12.656], [12.696, 3.031, 6.836], [9.029, 7.301, 6.702], [7.013, 13.381, 0.52], [3.633, 0.913, 11.641], [7.257, 7.045, 10.049], [4.299, 8.32, 10.269], [2.42, 11.258, 12.308], [12.661, 4.366, 12.179], [0.58, 7.661, 2.687], [9.589, 1.88, 2.368], [4.829, 3.246, 6.515], [4.419, 12.785, 3.676], [1.724, 2.433, 4.524], [10.052, 5.778, 0.267], [13.18, 7.577, 6.405], [7.089, 3.476, 13.749], [10.978, 8.24, 9.765], [5.24, 4.236, 10.604], [7.351, 1.263, 10.773], [6.208, 1.921, 3.447], [0.576, 9.319, 9.348], [4.296, 4.619, 2.368], [8.313, 11.613, 11.042]]}}, "structure_relaxed_by_dft": {"cubic_cell_side_angstrom": 14.028, "positions_angstrom": {"As": [[10.079, 8.297, 12.306], [3.637, 7.996, 0.862], [4.051, 8.292, 3.408], [12.814, 13.902, 6.562], [13.218, 5.174, 9.854], [13.48, 2.799, 9.154], [10.782, 0.056, 8.971], [9.248, 3.388, 6.135], [7.994, 8.994, 1.05], [12.721, 11.448, 6.856], [11.909, 7.559, 13.814], [9.672, 10.825, 1.027], [6.398, 10.565, 2.021], [1.611, 5.867, 9.453], [2.522, 0.349, 6.926], [8.057, 11.981, 3.861], [10.361, 4.175, 9.315], [11.12, 11.592, 8.755], [4.367, 6.039, 4.468], [2.004, 5.838, 5.117], [13.251, 1.16, 2.863], [1.842, 7.971, 6.357], [10.249, 11.858, 4.984], [6.169, 9.344, 4.141], [10.675, 8.427, 3.521], [11.108, 4.796, 7.021], [7.51, 5.032, 6.837], [10.421, 1.179, 12.73], [11.649, 9.431, 1.51], [2.89, 11.943, 7.117], [8.238, 3.252, 8.419], [13.472, 11.667, 3.064], [5.623, 6.982, 13.794], [8.946, 13.94, 7.308], [0.15, 13.599, 4.515], [4.581, 10.226, 0.357], [11.772, 13.294, 2.213], [6.021, 11.635, 5.334], [9.15, 11.438, 7.191], [4.776, 1.037, 7.698], [1.893, 9.312, 4.215], [6.484, 9.196, 13.068], [2.281, 5.914, 11.813], [10.612, 0.238, 5.456]], "Ge": [[8.035, 1.281, 13.335], [9.416, 6.408, 9.54], [2.088, 9.54, 11.171], [10.251, 6.122, 2.702], [11.964, 13.609, 13.782], [0.96, 0.403, 1.278], [10.196, 10.699, 12.681], [2.342, 3.482, 2.336], [4.553, 6.832, 11.509], [2.759, 0.288, 4.412], [1.125, 3.667, 12.855], [5.79, 5.63, 9.668], [2.496, 3.842, 6.5], [1.825, 3.449, 8.87], [0.688, 11.568, 8.239], [9.418, 13.845, 10.973], [12.801, 7.316, 4.217], [7.726, 0.169, 2.72], [7.821, 3.218, 2.273], [3.813, 2.194, 9.712], [2.49, 12.996, 10.674]], "Se": [[4.126, 12.095, 9.156], [12.098, 5.055, 3.842], [1.345, 12.064, 1.668], [13.983, 0.765, 13.197], [0.425, 13.465, 9.653], [12.339, 11.668, 12.43], [8.053, 5.365, 3.288], [3.077, 1.516, 1.193], [0.627, 4.525, 1.117], [1.115, 7.877, 12.567], [12.964, 3.21, 6.82], [8.658, 7.079, 7.381], [7.072, 13.481, 0.514], [3.425, 0.848, 11.663], [7.743, 6.082, 11.16], [4.268, 8.997, 10.505], [2.018, 11.532, 12.459], [12.988, 4.664, 12.163], [0.616, 7.866, 2.758], [9.627, 1.67, 2.427], [4.793, 3.154, 6.477], [4.666, 12.741, 3.743], [1.433, 2.767, 4.491], [10.381, 5.786, 0.394], [13.483, 7.711, 6.5], [7.288, 3.46, 14.003], [10.974, 8.148, 10.095], [5.156, 3.629, 11.018], [7.449, 1.172, 11.001], [6.244, 1.879, 3.474], [0.462, 9.526, 9.444], [4.394, 4.737, 2.439], [8.507, 11.653, 11.315]]}}, "run_times": ["melt and quench on a learned NEP in LAMMPS, and an anneal on PET-MAD-S 1.6, 6 runs (98 to 102 atoms): 953 to 1,669 s each on 4 vCPUs (AMD EPYC).", "r²SCAN+rVV10 relaxation in VASP, 6 runs (98 to 102 atoms): 253 to 1,745 s each on 16 vCPUs (AMD EPYC, Intel Xeon).", "r²SCAN response to a field in VASP, 4 runs (98 to 102 atoms): 1,052 to 3,613 s each on 16 vCPUs (AMD EPYC, Intel Xeon).", "r²SCAN+rVV10 force constants in VASP, 4 runs (98 to 102 atoms): 574 to 1,195 s each on 16 vCPUs (AMD EPYC).", "r²SCAN+rVV10 elastic constants in VASP, 6 runs (98 to 102 atoms): 591 to 1,058 s each on 16 vCPUs (AMD EPYC, Intel Xeon).", "HSE06 levels in VASP, 4 runs (98 to 102 atoms): 120 to 205 s each on 16 vCPUs (AMD EPYC, Intel Xeon).", "r²SCAN optical spectrum in VASP, 4 runs (98 to 102 atoms): 433 to 721 s each on 16 vCPUs (AMD EPYC, Intel Xeon)."]}